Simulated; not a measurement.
{"property": "core-level binding energies and their shifts (XPS)", "surface": "α-quartz SiO₂(0001) with 9.7 geminal silanols per nm²", "species": "What this step leaves on the surface.", "step": "First ligand exchange, on α-quartz SiO₂(0001) with 9.7 geminal silanols per nm²: HfCl₄ binds at O–H and loses Cl as HCl", "equation": "O–H* + HfCl₄ → O–HfCl₃* + HCl", "notation": "A star marks what is bound to the surface.", "molecules": ["HfCl₄, hafnium tetrachloride", "HCl, hydrogen chloride"], "structure_from": "r²SCAN+rVV10 in our DFT code relaxed it, after a search with a learned potential. In that functional the step's energy is -0.64 eV, where a negative one is downhill. That doesn't show that the step occurs, and the product may have lower forms.", "series": ["Core levels after a step on several surfaces: HfCl₄ binds at X–H and loses Cl as HCl, changing the surface", "Core levels after a step on α-quartz SiO₂(0001) with 9.7 geminal silanols per nm²: MCl₄ binds at O–H and loses Cl as HCl, changing the central atom M", "Core levels after a step on α-quartz SiO₂(0001) with 9.7 geminal silanols per nm²: HfL₄ binds at O–H and loses L as HL, changing the ligand L"], "slab": "The slab was cut from the bulk crystal, with five planes of Si. Its lowest layers are held at the bulk's places, and their cut bonds are capped with OH. Its top was annealed with the learned potential PET-MAD-S 1.6, and r²SCAN+rVV10 then chose among several forms. Here its cell has 35 Si, 84 O, 27 H, Hf and 3 Cl in all, on 1.44 nm², which makes 0.70 of the added species per nm².", "definition": "A binding energy is the energy that takes one electron out of that atom's core shell, with the other electrons relaxed and the nuclei held, as in the main line of an X-ray photoelectron spectrum (XPS). It counts from the clean face's vacuum level, with the substrate's own lines held where they are on the clean face, as spectra are aligned in practice. A measured spectrum counts from the sample's Fermi level, and so lies several eV lower, so it's the distances between the lines here, the substrate's included, that compare with one. A shift is this line less the other, so that a positive one is a higher binding energy. Its initial-state part is the change in the depth of the shell's Kohn–Sham level without a hole, and its final-state part is the rest, which is negative where the hole is better screened. Satellites, multiplets and vibrations are left out.", "method": "Plane-wave PAW DFT in VASP 6.6.1, in r²SCAN, HSE06 and PBEsol, all on that one structure, with a cutoff of 450 eV, real-space projectors, Gaussian smearing of 0.05 eV, the Γ point, and the Coulomb kernel cut off across the vacuum. The PAW files are Si_GW, O, H, Hf_sv_GW and Cl_GW. Each energy is the difference of two self-consistent total energies, with and without the hole (ΔSCF). The hole is spherical and has no spin, and the rest of the core is frozen. The runs have no spin. The electron leaves the slab. Our own classical correction turns the thin slab, with a hole in every cell, into a thick solid with one hole. It treats the hole as a charge in a layered dielectric (after Komsa and Pasquarello, Phys. Rev. Lett. 110, 095505, 2013), whose permittivity is the slab's own answer to a field in r²SCAN. With a hole the bands' fillings are held, with few or no empty bands, so VASP's warnings of too few bands and of their order are expected. The energy is minimised until a step gains under 3 meV, or for at most 16 steps (twice, if those still gain over 30), in PBEsol from the ground state's orbitals, and then in each other functional from the last one's. That aims at the state which grows out of the ground state, though where the hole pulls an empty level down, electrons can drift into it. Charges are Bader's, from critic2, and count the hole's own. They're only a rough guide to a shift, since a hole makes its atom's basin swell, and the border between two atoms of one element moves easily. So a species' gain of Bader electrons overstates what the hole draws from the slab, most of all where its atom is bonded to the surface. A bond here is a distance within about 0.4 Å of the sum of two covalent radii.", "scale": "The calculation gives only differences, so each functional is made to match one measured line of each element, which no shift depends on: Hf 4f7/2 at 14.2 eV from the Fermi level in hafnium (as given by the X-Ray Data Booklet), with HSE06 made to match r²SCAN on HfCl4 gas instead; Cl 2p3/2 at 207.39 eV in HCl gas (as given by Beach, 1985); O 1s at 539.9 eV in H2O gas (as given by Ozaki et al., 2016); Si 2p3/2 at 107.1 eV in SiH4 gas (our estimate from the 107.3 eV that Ozaki et al., 2016 give for Si 2p, which we take for the doublet's centre). ", "known_errors": "Our lab check was on OH, water and small molecules on oxides, half of them on TiO₂. r²SCAN missed 14 measured shifts between two lines of one element in one sample by 0.30 eV on average, or 11% of their mean size (HSE06 by 0.31 eV and PBEsol by 0.29 eV), and by 1.1 at most, and had the right sign in 14 of the 14 of 0.2 eV or more. It missed 4 distances between lines of unlike elements by 0.34 eV on average, or 0.16% (HSE06 by 0.26 eV and PBEsol by 0.53 eV), and by 0.5 at most. That met our own marks. It had no case like this one, with such a species on this sort of substrate, so these values' errors may be larger. A transition metal's own line in a compound is less sure: r²SCAN missed 6 measured shifts of Ti, Cr, Fe and Co between gases by 0.45 eV on average, or 18% (HSE06 by 0.30 eV). The scale of Hf is set in a metallic crystal, and carries over to other materials less well. On such scales r²SCAN's binding energies of gases were off from measurements by -0.1 to +0.1 eV for Sn, -1.2 to -0.3 eV for Ti, -1.1 to -0.3 eV for Cr, +0.3 to +0.4 eV for Fe and +0.2 to +0.9 eV for Co (at most 0.3%), and no other element was tested. A distance between such a line and another element's has that error too, and shifts between like compounds should be surer. On the molecules by which we chose the PAW files, r²SCAN's shifts differed on average from those of all-electron PySCF, whose whole core relaxes, by 0.04 eV for Hf (2%; 3 molecules; 0.25 eV in the final-state part alone), 0.09 eV for Cl (3%; 7 molecules; 0.03 eV in the final-state part alone), 0.03 eV for O (2%; 8 molecules; 0.05 eV in the final-state part alone) and 0.18 eV for Si (7%; 6 molecules; 0.11 eV in the final-state part alone). In tests on a few insulators and semiconductors, a line moved by 0.03 eV on average and 0.16 at most with the holes twice as far apart, at the same coverage (21 holes, in PBEsol); by 0.03 eV on average and 0.10 at most with a thicker slab (9 holes, in PBEsol); by 0.01 eV on average and 0.08 at most with a finer k-mesh (15 holes, in PBEsol); by 0.03 eV on average and 0.13 at most with a cutoff of 600 eV and exact projectors (9 holes, in r²SCAN). Between our thin slabs of one compound, the distance of the substrate's own lines from each other varies by up to about 0.4 eV (0.7 in SrTiO₃). No shift of a surface species from a free molecule was checked against measurements, and such a one also has the error of the face's vacuum level. The lines are for this coverage, and include the field of the species in the other cells. In three PBEsol tests outside metals, a quarter of the coverage moved a line by 0.14 to 0.37 eV, or 14 to 27% of the species' change to the vacuum level. A line also depends on its structure: bonds 0.02 Å shorter moved one molecule's Hf 4f by 0.22 eV.", "substrate": {"about": "Its own lines are of a hole on one atom near the clean slab's middle, which is only 5 Å under its outermost atoms, moved by their initial-state shifts to the mean of that element's atoms there.", "binding_energy_eV": {"Si 2p3/2": {"r²SCAN": 108.69, "HSE06": 108.74, "PBEsol": 108.44}, "O 1s": {"r²SCAN": 538.0, "HSE06": 537.98, "PBEsol": 537.98}}, "electronic_permittivity_in_the_slab's_middle_in_r²SCAN": 2.4, "change_of_the_vacuum_level_from_the_clean_face's_in_r²SCAN_eV": 0.33}, "lines": [{"line": "Hf 4f7/2", "atom": "Hf1", "which_is": "Hf in Cl3Hf, bonded to 3 Cl, and to 2 O of the surface", "atoms_like_it_with_itself": 1, "bond_lengths_ang": {"Cl": [2.33, 2.35, 2.38], "surface O": [1.92, 2.28]}, "height_over_the_clean_face's_outermost_heavy_atom_ang": 1.3, "binding_energy_eV": {"r²SCAN": 23.13, "HSE06": 23.14, "PBEsol": 22.7}, "shifts": [{"from": "free HfCl4's Hf bonded to 4 Cl", "eV": {"r²SCAN": -1.14, "HSE06": -1.13, "PBEsol": -1.19}, "initial-state_part_in_r²SCAN_eV": -0.49, "final-state_part_in_r²SCAN_eV": -0.65}], "in_r²SCAN": {"bader_charge_without_and_with_the_hole_e": [2.47, 2.53], "species'_gain_of_bader_electrons_with_the_hole": 0.3, "correction_for_the_hole's_images_already_included_eV": 2.55}}, {"line": "Cl 2p3/2", "atom": "Cl2", "which_is": "Cl in Cl3Hf, bonded to Hf", "atoms_like_it_with_itself": 3, "bond_lengths_ang": {"Hf": [2.33]}, "height_over_the_clean_face's_outermost_heavy_atom_ang": 2.4, "binding_energy_eV": {"r²SCAN": 204.82, "HSE06": 204.84, "PBEsol": 204.81}, "shifts": [{"from": "free HfCl4's Cl bonded to Hf", "eV": {"r²SCAN": -1.31, "HSE06": -1.31, "PBEsol": -1.33}, "initial-state_part_in_r²SCAN_eV": -0.63, "final-state_part_in_r²SCAN_eV": -0.68}], "in_r²SCAN": {"bader_charge_without_and_with_the_hole_e": [-0.61, 0.11], "species'_gain_of_bader_electrons_with_the_hole": 0.14, "range_of_the_like_atoms'_initial-state_shifts_from_this_one_eV": [-0.24, 0.07], "correction_for_the_hole's_images_already_included_eV": 2.62}}, {"line": "O 1s", "atom": "O3", "which_is": "surface O bonded to H and Si, and to Hf of the species", "atoms_like_it_with_itself": 1, "bond_lengths_ang": {"H": [0.99], "Si": [1.67], "species Hf": [2.28]}, "hydrogen_bonds": ["donated to O, 1.87 Å from the H"], "height_over_the_clean_face's_outermost_heavy_atom_ang": 0.1, "binding_energy_eV": {"r²SCAN": 539.08, "HSE06": 539.09, "PBEsol": 538.96}, "shifts": [{"from": "the substrate's own line", "eV": {"r²SCAN": 1.07, "HSE06": 1.11, "PBEsol": 0.99}, "initial-state_part_in_r²SCAN_eV": 0.97, "final-state_part_in_r²SCAN_eV": 0.1}], "in_r²SCAN": {"bader_charge_without_and_with_the_hole_e": [-1.5, -0.93], "correction_for_the_hole's_images_already_included_eV": 2.4}}, {"line": "O 1s", "atom": "O4", "which_is": "surface O bonded to Si, and to Hf of the species", "atoms_like_it_with_itself": 1, "bond_lengths_ang": {"Si": [1.61], "species Hf": [1.92]}, "height_over_the_clean_face's_outermost_heavy_atom_ang": -0.3, "binding_energy_eV": {"r²SCAN": 537.2, "HSE06": 537.18, "PBEsol": 537.22}, "shifts": [{"from": "the substrate's own line", "eV": {"r²SCAN": -0.8, "HSE06": -0.8, "PBEsol": -0.76}, "initial-state_part_in_r²SCAN_eV": -0.25, "final-state_part_in_r²SCAN_eV": -0.55}], "in_r²SCAN": {"bader_charge_without_and_with_the_hole_e": [-1.42, -0.82], "correction_for_the_hole's_images_already_included_eV": 2.42}}], "agreement_of_the_functionals": {"shifts_whose_sign_they_agree_on": 4, "shifts_whose_sign_they_disagree_on": 0, "their_mean_span": "0.06 eV, or 6% of the shifts' mean size"}, "clean_face's_top_atoms'_binding_energies_in_r²SCAN_eV": ["O bonded to H and Si, 0.3 Å deep: 538.32", "O bonded to 2 Si, 1.5 Å deep: 538.17", "O bonded to 2 Si, 2.3 Å deep: 538.12"], "structure": {"about": "In Å, with z along the outward normal. The atoms with lines are numbered, and the rest of the species and the slab's nearest atoms follow.", "cell_ang": [[12.878, 0.0, 0.0], [-6.439, 11.153, 0.0], [0.0, 0.0, 22.0]], "atoms": ["Hf1 0.00 0.00 0.00", "Cl2 -2.06 -0.36 1.03", "O3 -0.53 -1.84 -1.24", "O4 -0.16 0.93 -1.67", "Cl 2.02 -1.21 0.36", "Cl 0.76 1.87 1.22", "H -1.50 -1.96 -1.37", "Si -0.60 2.30 -2.39", "Si 0.43 -2.61 -2.36", "O -0.54 -2.87 -3.62", "O 0.73 3.10 -2.85", "O -1.49 2.01 -3.71", "O 1.62 -1.64 -2.83", "O -1.47 3.25 -1.39", "H 3.06 1.16 -0.38", "O 1.18 -3.88 -1.72", "O -3.32 -2.20 -1.71", "H 3.21 -3.40 -1.26", "H 4.52 -1.51 -1.43", "H -2.43 3.05 -1.35", "O -2.90 0.00 -2.85", "H 0.77 -4.74 -1.49", "O 4.16 -3.21 -1.31", "O 0.83 -0.07 -4.79", "Si -2.50 0.84 -4.17", "H -3.75 -3.05 -1.46", "O 3.46 1.57 -1.16", "O 4.94 -0.65 -1.64"]}, "run_times": ["the ground state of a slab in VASP, in PBEsol and then r²SCAN and then HSE06, with its answer to a field (150 atoms): 3,510 s on 16 vCPUs (AMD EPYC).", "a core hole of a slab in VASP, in PBEsol and then r²SCAN and then HSE06, 4 runs (150 atoms): 950 to 1,335 s each on 16 vCPUs (AMD EPYC, Intel Xeon)."]}